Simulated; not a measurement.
{"formula": "LaAg3P2S8", "space_group": "C2/c", "property": "spin–orbit splittings at the band edges", "method": {"name": "r²SCAN with spin–orbit coupling", "program": "dft", "known_error": "In our tests on 11 semiconductors with no atom heavier than tellurium, r²SCAN's split-off energies were typically 5% under the measured ones (in Carrier and Wei, arXiv:cond-mat/0403409), while its gaps are usually too narrow, and its spin splittings have had only one test against measurement (Sakano et al., arXiv:1205.3005)."}, "notes": ["The bands, and so the gap, were made self-consistent with spin–orbit coupling, with no atom moved.", "The crystal has an inversion, which with time reversal keeps every level twofold, so no band's spins are split.", "Coordinates of k are in the reciprocal axes of the conventional cell.", "The remaining notes are on the crystal's structure and ground state.", "r²SCAN puts Cu's and Ag's filled d levels too high, so such a compound's gap is typically 0.6 to 1.1 eV too narrow, and can close."], "values": {"r²SCAN_gap_without_the_coupling_eV": 2.3, "r²SCAN_gap_with_the_coupling_eV": 2.3, "valence_top_at": "near k = (1.12, 0, −0.29)", "conduction_bottom_at": "near k = (0.79, 0, −0.46)", "valence_spin_splitting_meV": 0, "valence_spin_splitting_coefficient_α_eV_Å": 0, "conduction_spin_splitting_meV": 0, "conduction_spin_splitting_coefficient_α_eV_Å": 0}, "structure": {"cell": {"a": 16.995, "b": 9.477, "c": 9.63, "beta": 123.26}, "sites": [["Ag", "4e", 0, 0.0688, 0.25], ["Ag", "8f", 0.1488, 0.1105, 0.7663], ["La", "4e", 0, 0.4631, 0.25], ["P", "8f", 0.1003, 0.2504, 0.0679], ["S", "8f", 0.0402, 0.3131, 0.5756], ["S", "8f", 0.1256, 0.0516, 0.0173], ["S", "8f", 0.1391, 0.2494, 0.3094], ["S", "8f", 0.172, 0.3988, 0.0269]], "relaxed_in": "r²SCAN", "starting_structure": "a guess, made by putting other elements into another crystal's structure, and relaxing or resizing it with learned potentials"}, "ground_state": {"method": "r²SCAN", "program": "dft", "energy_above_hull_meV_per_atom": 12, "magnetic_order": "none"}, "notes_on_the_results": {"notes": ["Without the coupling, neither edge is a threefold level that lies clear of the other bands, so no split-off energy is given."]}, "run_times": {"this_property": ["r²SCAN+SOC single point with band energies (28 atoms, 16 k-points, with a search for the band edges over many further k-points): 39 s on 16 vCPUs (AMD EPYC)."]}}